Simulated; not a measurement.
{"material": "amorphous B₅₁Si₄₉ oxynitride with 30% N", "nominal_atomic_percent": {"B": 20.26, "N": 18.08, "O": 42.19, "Si": 19.46}, "how_its_cells_were_made": "The learned potential PET-MAD-S 1.6 cooled 6 melts of about 99 atoms (starting temperature 3700 to 4400 K) at 100 to 120 K/ps, with its pressure corrected to DFT's, to 45% of their starting temperature, and then to 300 K in a few ps. VASP, in r²SCAN+rVV10 without spin, then relaxed each glass's atoms and volume at 0 K. Springs kept the hot anions from pairing. So fast a quench leaves more disorder than a real glass has, and the composition may really crystallise or unmix.", "caution": "Some of these results are doubtful; see the notes after them.", "cell": "Number 6 of 6. One cell's values scatter about the glass's.", "atoms_in_the_cell": {"B": 20, "N": 18, "O": 41, "Si": 19}, "structure": {"method": "A learned potential's quench, last relaxed in r²SCAN+rVV10 by our DFT code.", "cubic_cell_side_angstrom": 10.766, "positions_angstrom": {"B": [[9.85, 8.33, 5.21], [4.64, 2.19, 2.89], [4.47, 0.52, 4.84], [3.15, 10.14, 8.28], [4.3, 9.44, 10.22], [4.88, 3.67, 8.17], [9.02, 0.95, 2.7], [3.85, 1.47, 7.21], [0.57, 10.09, 5.31], [8.95, 10.61, 4.79], [0.76, 8.71, 1.93], [9.54, 7.27, 1.37], [0.33, 7.27, 3.3], [3.2, 10.17, 5.89], [2.8, 7.15, 2.81], [6.87, 4.92, 7.13], [0.69, 2.84, 7.5], [8.68, 4.63, 3.49], [6.01, 2.42, 0.67], [0.71, 0.99, 9.38]], "N": [[3.1, 9.32, 7.13], [6.27, 4.2, 8.23], [1.64, 7.88, 2.71], [10.2, 8.15, 2.23], [3.47, 3.12, 3.2], [10.0, 9.81, 5.44], [6.16, 7.59, 4.8], [1.55, 5.18, 10.05], [5.25, 1.2, 3.84], [5.19, 2.24, 1.61], [4.29, 9.83, 4.85], [3.63, 0.86, 5.95], [1.06, 9.83, 1.05], [7.55, 10.21, 4.78], [3.04, 9.51, 9.6], [7.26, 7.18, 9.34], [2.48, 6.21, 7.52], [1.75, 3.8, 7.53]], "O": [[5.22, 5.25, 3.67], [6.44, 5.18, 0.21], [0.5, 5.19, 5.66], [6.87, 8.89, 7.18], [3.41, 0.74, 8.31], [10.48, 2.85, 6.51], [0.96, 7.89, 10.14], [8.65, 7.81, 5.51], [8.49, 4.71, 9.6], [0.88, 3.05, 4.2], [5.74, 7.47, 0.97], [9.12, 3.96, 4.59], [7.67, 0.9, 2.48], [3.11, 4.75, 5.29], [4.61, 2.6, 7.39], [0.92, 1.48, 10.65], [7.72, 5.59, 3.64], [8.25, 7.13, 1.07], [6.13, 9.56, 2.67], [0.13, 7.7, 4.66], [4.14, 7.9, 2.93], [6.28, 4.98, 5.91], [6.81, 2.67, 10.42], [0.53, 1.8, 8.35], [10.37, 6.12, 0.74], [4.87, 7.34, 7.85], [5.5, 9.26, 9.53], [1.67, 1.31, 2.4], [2.89, 5.82, 2.91], [10.03, 6.6, 8.87], [9.18, 4.32, 2.23], [8.04, 5.66, 7.24], [9.47, 0.84, 4.0], [0.16, 5.86, 3.18], [9.89, 1.01, 1.67], [1.79, 10.19, 5.19], [3.55, 7.39, 5.45], [4.28, 9.58, 0.83], [0.65, 10.39, 9.18], [3.98, 4.31, 8.98], [1.05, 3.8, 1.77]], "Si": [[6.42, 5.87, 4.56], [8.52, 6.11, 8.72], [10.68, 4.91, 1.92], [0.47, 6.37, 9.98], [6.6, 0.16, 3.45], [3.71, 4.7, 3.8], [4.59, 8.23, 4.57], [6.97, 4.18, 9.79], [0.68, 0.71, 1.28], [2.45, 4.85, 8.74], [1.45, 9.4, 10.21], [1.95, 5.06, 6.36], [7.26, 8.66, 5.6], [6.93, 6.73, 0.21], [1.81, 2.84, 2.89], [10.6, 3.78, 5.2], [6.13, 8.18, 8.46], [3.42, 7.57, 7.1], [5.14, 8.68, 1.8]]}}, "density": {"method": "The volume that VASP's r²SCAN+rVV10 gave after the learned potential's quench.", "known_error": "It was 4% from the measured density (root mean square) in 45 oxide glasses and dense films.", "g_per_cm3": 2.21}, "thermal_conductivity": {"method": "Calculated by the harmonic theory of Allen and Feldman, in r²SCAN+rVV10 without spin, by our plane-wave PAW DFT code. That relaxed the cell's atoms again at its volume, to 0.003 eV/Å, and found its force constants by perturbation theory, at 500 eV and Γ. They were interpolated to 4×4×4 wavevectors, with the long-ranged forces of the Born charges. A mode's diffusivity sums its couplings to the others by the heat flux, and we gave that sum's delta function a Gaussian's standard deviation of 2 meV, which is four spacings of the lower half of the modes. The modes have Bose–Einstein statistics, and the structure is frozen at every temperature. Anharmonicity, the long free paths of sound waves, any electrons' heat and a film's interfaces are left out.", "known_error": "It usually reads low, and it failed its check on films. For about 55 bulk oxide glasses at room temperature, it gave a median 0.8 of the measured value, and 0.65 to 1.1 for eight in ten. About a quarter of those were measured as diffusivities, which we multiplied by our own heat capacities. For 19 oxide and nitride films the median was 0.8 too, but that range was 0.5 to 1.6, and it predicted the changes between one laboratory's films no better than assuming none. In–Zn and In–Ga–Zn oxides read 0.45 to 0.75, and no oxide of Hf or Zr could be checked. Other temperatures are nearly unchecked, and the cold values can be much lower still, as Si₃N₄'s was at 100 K.", "at_300_k_w_per_m_k": 0.809, "along_x_y_and_z_at_300_k_w_per_m_k": [0.911, 0.72, 0.796], "by_temperature_w_per_m_k": {"100 K": 0.353, "150 K": 0.516, "200 K": 0.639, "250 K": 0.734, "300 K": 0.809, "400 K": 0.917, "500 K": 0.988, "600 K": 1.04}}, "dielectric_response": {"method": "Perturbation theory in r²SCAN+rVV10 by our DFT code, on a shifted 2×2×2 mesh, with the ions' part from the harmonic modes at Γ. One soft mode can dominate that part in a cell.", "known_error": "These weren't themselves checked against measurements. In 356 oxide cells both constants were a median 2% above those of a method in VASP, whose static constant erred by about 25% against measured oxides. That one was 1.6 to 1.8 times too high for five of nine films with much La or Zr, and only 0.4 to 0.6 of the four highest measured constants, those of Nb₂O₅, SrTa₂O₆, LaLuO₃ and a bismuth borate.", "electronic_dielectric_constant": 2.56, "static_dielectric_constant": 4.47, "mean_born_charges_e": {"B": 2.17, "N": -1.97, "O": -1.69, "Si": 3.22}}, "notes_on_the_results": {"caution": ["In this cell, as last relaxed in r²SCAN+rVV10 by our DFT code, boron has only two neighbours within 2 Å at 2 of 20 sites. The learned potential's fast quench often leaves such atoms, which a real glass needn't have. In r²SCAN+rVV10, cells with them typically have a harmonic mode at 1,800 to 2,100 cm⁻¹, which cells without them lack."]}, "run_times": ["r²SCAN+rVV10 relaxation, perturbation theory with a field and Allen–Feldman sums in our DFT code (98 atoms): 423 s on 16 vCPUs (AMD EPYC)."]}